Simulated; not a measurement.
{"formula": "Ag(AsF6)F", "space_group": "Pnma", "property": "refractive index and optical absorption", "method": {"name": "r²SCAN by independent particles, moved to HSE06's gap, without excitons, local fields, phonons or spin–orbit coupling", "program": "dft", "known_error": "We have no test on magnets, and in our tests on 54 other crystals with direct gaps over 1.2 eV, it missed the refractive index measured below the gap by 3% on average."}, "notes": ["The onsets share the error of HSE06's gap. We have no test on such magnets, and in our tests on 44 magnetic insulators of 3d metals HSE06 missed the measured gap by 0.7 eV on average.", "Coordinates of k are in the reciprocal axes of the conventional cell.", "The remaining notes are on the crystal's structure and ground state.", "r²SCAN can choose the wrong magnetic order, or give one to a crystal that really has none."], "caution": "Some of these results are doubtful; see the notes after them.", "values": {"refractive_index_at_long_wavelengths": 1.63, "electronic_permittivity": 2.69, "refractive_index_at_589_nm": 1.74, "refractive_index_at_589_nm_by_polarisation": {"along a": 2.24, "along b": 1.48, "along c": 1.5}, "birefringence_at_long_wavelengths": 0.485, "birefringence_at_589_nm": 0.76, "abbe_number": 4.7, "onset_of_direct_absorption_at_1_per_μm_eV": 3.0, "onset_above_band_gap_eV": 0.07, "onset_of_direct_absorption_at_10_per_μm_eV": 3.04, "direct_absorption_at_589_nm_per_μm": 0, "efficiency_of_an_ideal_solar_cell_0.5_μm_thick_by_direct_absorption_percent": 4.0}, "structure": {"cell": {"a": 7.645, "b": 7.052, "c": 9.775}, "sites": [["Ag", "4c", 0.1367, 0.25, 0.2425], ["As", "4c", 0.3053, 0.25, 0.5601], ["F", "4c", 0.0134, 0.25, 0.0164], ["F", "4c", 0.1035, 0.25, 0.6334], ["F", "4c", 0.3899, 0.25, 0.1839], ["F", "8d", 0.1215, 0.5747, 0.1718], ["F", "8d", 0.2397, 0.0771, 0.4412]], "relaxed_in": "r²SCAN", "starting_structure": "a measured one from the Crystallography Open Database"}, "ground_state": {"method": "r²SCAN", "program": "dft", "energy_above_hull_meV_per_atom": 0, "magnetic_order": "antiferromagnetic"}, "notes_on_the_results": {"notes": ["Every transition is moved up by 1.87 eV, which makes the least direct gap 3.00 eV, as in HSE06. The band gap in HSE06 is 2.93 eV, and without phonons nothing is absorbed between the two.", "The transition across r²SCAN's least direct gap, at the zone-boundary point k = (0.5, 0, 0), is weak: its Kane energy 2|p|²/m is 0.04 eV, as a mean over polarisations (0.00 along a, 0.00 along b and 0.11 along c). The first transition at that point whose mean Kane energy is 1 eV or more lies 0.07 eV higher. But absorption is strong just above that gap, so the transition across the least direct gap doesn't describe the edge.", "The polarisations' onsets lie close together: their spread, from where one reaches 1 per μm to where all do, is 0.04 eV.", "Up to 10 eV, the mean ε₂, smoothed, has 5 peaks, of which the lowest in energy and the most prominent are 7.1 at 3.1 eV, 1.6 at 4.0 eV, 0.66 at 5.3 eV and 0.79 at 9.7 eV.", "The mean indices, the absorption, its onsets and the efficiency are from n and k averaged over the three principal polarisations, whose permittivities are the eigenvalues of the complex tensor. The electronic permittivity is the mean of those eigenvalues in the static limit, and so needn't be the mean index squared.", "Sunlight (AM1.5G) offers 2.2 mA/cm² above the band gap of 2.93 eV, of which a film 500 nm thick on a mirror, with no reflection at its front, absorbs 1.7 by direct transitions. With only the radiative loss of a perfect absorber with that gap, a film's efficiency would be 4.0%. That is as uncertain as the absorption near the edge.", "At photon energies where a polarisation has a negative ε₁ and an ε₂ under 0.05, it reflects light and hardly absorbs it, so its k counts as zero in the absorption, the onsets and the efficiency. That holds for a uniform film, and for these smeared lines, which have no far tails. Lines with tails could absorb much of that light, and so could a film of very fine grains, unless all three ε₁ are negative. Counting that k would raise the efficiency from 4.0 to 4.4%.", "The shift exceeds the gap that it corrects, so the strength of the absorption near the edge is uncertain. Where that absorption is strong, the index is uncertain too, even at long wavelengths. In a magnet one shift for all transitions is crude, and those within an ion's own shell, which colour many such crystals, are missing.", "The remaining notes are on the crystal's structure and ground state.", "Without a U, the gap in r²SCAN of a compound with moments on an open d shell can be several times too narrow."]}, "run_times": {"this_property": ["HSE06 single point with band energies (36 atoms, 3×3×3 k-mesh, bands at 8 k-points, spin-polarised): 2.2 min on 32 vCPUs (AMD EPYC).", "r²SCAN single point with independent-particle optics, 2 runs (36 atoms, 72 k-points, spin-polarised): 1.7 min (1 k-point for the optics, 47 empty bands) and 1.7 h (111 empty bands) on 16 vCPUs (AMD EPYC).", "Together these used 29 vCPU-hours."]}}